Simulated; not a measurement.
{"property": "core-level binding energies and their shifts (XPS)", "surface": "bare W(110)", "species": "CoCp(CO)2 (dicarbonyl(cyclopentadienyl)cobalt), after a reaction on the surface. It is split into C6H5CoO (bonded to the surface's W) and CO (bonded to the surface's W). Within the adsorbate 1 Co–C bond opened.", "structure_from": "r²SCAN+rVV10 in our DFT code relaxed it, after a search with a learned potential. That search was for the whole adsorbate and met this product on the way, so other products may lie lower, and the barrier to it wasn't calculated. In that functional it lies at -5.15 eV from the clean slab and the free adsorbate.", "series": ["Core levels of the products of the adsorption of compounds of Co on bare W(110), changing the ligands", "Core levels of the products of the adsorption of CoCp(CO)2 on the close-packed faces of bare metals, changing the metal", "Core levels of the products of the adsorption of CoCp(CO)2 on the metals, nitrides and oxides that meet in selective deposition, changing the surface"], "slab": "The slab was cut from the bulk crystal, with 4 atomic layers. The lowest 2 are held at the bulk's places. Here its cell has 64 W, Co, 7 C, 5 H and 2 O in all, on 1.13 nm², which makes 0.88 of the added species per nm².", "definition": "A binding energy is the energy that takes one electron out of that atom's core shell, with the other electrons relaxed and the nuclei held, as in the main line of an X-ray photoelectron spectrum (XPS). It counts from the Fermi level. For a shift from a gas, the clean face's work function is added. A shift is this line less the other, so that a positive one is a higher binding energy. Its initial-state part is the change in the depth of the shell's Kohn–Sham level without a hole, and its final-state part is the rest, which is negative where the hole is better screened. Satellites, multiplets and vibrations are left out.", "method": "Plane-wave PAW DFT in VASP 6.6.1, in r²SCAN, RPBE and PBEsol, all on that one structure, with a cutoff of 450 eV, real-space projectors, Gaussian smearing of 0.15 eV, a Γ-centred 3×3 mesh, and the Coulomb kernel cut off across the vacuum. The PAW files are W_sv_GW, Co, C, H and O. Each energy is the difference of two self-consistent total energies, with and without the hole (ΔSCF). The hole is spherical and has no spin, and the rest of the core is frozen. The runs have no spin. The electron goes to the Fermi level. Our own classical correction, for a charge and its mirror image with the calculated dipole, takes out the repulsion of the hole's periodic images. Charges are Bader's, from critic2, and count the hole's own. They're only a rough guide to a shift, since a hole makes its atom's basin swell, and the border between two atoms of one element moves easily. So a species' gain of Bader electrons overstates what the hole draws from the slab, most of all where its atom is bonded to the surface. A bond here is a distance within about 0.4 Å of the sum of two covalent radii.", "scale": "The calculation gives only differences, so each functional is made to match one measured line of each element, which no shift depends on: Co 2p3/2 at 778.06 eV from the Fermi level in CoTe₂ (as given by Shelke et al., 2025); O 1s at 539.9 eV in H2O gas (as given by Ozaki et al., 2016); C 1s at 290.84 eV in CH4 gas (as given by Wang and Chong, 2025); W 4f7/2 at 31.4 eV from the Fermi level in tungsten (as given by the X-Ray Data Booklet).", "known_errors": "Our lab check was on faces of metals, clean and with atoms or small molecules. r²SCAN missed 19 measured shifts of the substrate's own top atoms by 0.07 eV on average, or 20% of their mean size (RPBE by 0.06 eV and PBEsol by 0.06 eV), and by 0.1 at most, and had the right sign in 15 of the 15 of 0.2 eV or more. It missed 34 binding energies by 0.20 eV on average, or 0.05% (RPBE by 0.26 eV and PBEsol by 0.27 eV), and by 0.7 at most. In a change of those from one species or surface to another it missed by 0.29 eV, or 23% of the changes' mean size. That met our own marks. It had no case like this one, with such a species on this sort of substrate, so these values' errors may be larger. A transition metal's own line in a compound is less sure: r²SCAN missed 6 measured shifts of Ti, Cr, Fe and Co between gases by 0.45 eV on average, or 18% (HSE06 by 0.30 eV). The scale of Co is set in a metallic crystal, and carries over to other materials less well. On such scales r²SCAN's binding energies of gases were off from measurements by -0.1 to +0.1 eV for Sn, -1.2 to -0.3 eV for Ti, -1.1 to -0.3 eV for Cr, +0.3 to +0.4 eV for Fe and +0.2 to +0.9 eV for Co (at most 0.3%), and no other element was tested. A distance between such a line and another element's has that error too, and shifts between like compounds should be surer. On the molecules by which we chose the PAW files, r²SCAN's shifts differed on average from those of all-electron PySCF, whose whole core relaxes, by 0.04 eV for Co (5%; 2 molecules; 0.17 eV in the final-state part alone), 0.03 eV for O (2%; 8 molecules; 0.05 eV in the final-state part alone), 0.05 eV for C (1%; 10 molecules; 0.03 eV in the final-state part alone) and 0.07 eV for W (1%; 4 molecules; 0.03 eV in the final-state part alone). In tests on Al, Cu or Ru, a line moved by 0.02 eV on average and 0.07 at most with the holes twice as far apart, at the same coverage (6 holes, in PBEsol); by 0.01 eV on average and 0.02 at most with a finer k-mesh (6 holes, in PBEsol); by 0.04 eV on average and 0.14 at most with a cutoff of 600 eV and exact projectors (6 holes, in r²SCAN). At the top of a tall species the holes' distance moved one by 0.11 eV. No thicker slab of a metal was tested. No shift of a surface species from a free molecule was checked against measurements, and such a one also has the error of the face's vacuum level. The lines are for this coverage, and include the field of the species in the other cells. In three PBEsol tests outside metals, a quarter of the coverage moved a line by 0.14 to 0.37 eV, or 14 to 27% of the species' change to the vacuum level. A line also depends on its structure: bonds 0.02 Å shorter moved one molecule's Hf 4f by 0.22 eV.", "not_calculated": "The lines of 1 further sort of atom in or beside the species.", "substrate": {"about": "Its own lines are of a hole in a supercell of 64 atoms of the bulk crystal, at the slab's calculated lattice. The scales' crystals have lattices of their own, so even a pure metal's line can differ a little from the one that sets its scale.", "binding_energy_eV": {"W 4f7/2": {"r²SCAN": 31.39, "RPBE": 31.39, "PBEsol": 31.39}}, "clean_face's_work_function_eV": {"r²SCAN": 4.92, "RPBE": 4.68, "PBEsol": 4.92}, "work_function_with_the_species_in_r²SCAN_eV": 4.42}, "lines": [{"line": "Co 2p3/2", "atom": "Co1", "which_is": "Co in C6H5CoO, bonded to 6 C, and to 3 W of the surface", "atoms_like_it_with_itself": 1, "bond_lengths_ang": {"C": [1.95, 2.07, 2.07, 2.07, 2.08, 2.09], "surface W": [2.42, 2.63, 3.19]}, "height_over_the_clean_face's_outermost_heavy_atom_ang": 1.9, "binding_energy_eV": {"r²SCAN": 778.86, "RPBE": 778.9, "PBEsol": 778.92}, "shifts": [{"from": "free CoCp(CO)2's Co bonded to 7 C", "eV": {"r²SCAN": -2.7, "RPBE": -2.75, "PBEsol": -2.59}, "initial-state_part_in_r²SCAN_eV": 0.62, "final-state_part_in_r²SCAN_eV": -3.32}], "in_r²SCAN": {"bader_charge_without_and_with_the_hole_e": [0.17, 0.12], "species'_gain_of_bader_electrons_with_the_hole": 0.99, "correction_for_the_hole's_images_already_included_eV": 0.0}}, {"line": "O 1s", "atom": "O2", "which_is": "O in C6H5CoO, bonded to C, and to 2 W of the surface", "atoms_like_it_with_itself": 1, "bond_lengths_ang": {"C": [1.38], "surface W": [2.12, 2.35]}, "height_over_the_clean_face's_outermost_heavy_atom_ang": 1.8, "binding_energy_eV": {"r²SCAN": 531.2, "RPBE": 531.27, "PBEsol": 531.44}, "shifts": [{"from": "free CoCp(CO)2's O bonded to C", "eV": {"r²SCAN": -2.91, "RPBE": -2.92, "PBEsol": -2.72}, "initial-state_part_in_r²SCAN_eV": 0.34, "final-state_part_in_r²SCAN_eV": -3.25}], "in_r²SCAN": {"bader_charge_without_and_with_the_hole_e": [-1.13, -0.75], "species'_gain_of_bader_electrons_with_the_hole": 0.8, "correction_for_the_hole's_images_already_included_eV": 0.0}}, {"line": "C 1s", "atom": "C3", "which_is": "C in C6H5CoO, bonded to O and Co, and to 3 W of the surface", "atoms_like_it_with_itself": 1, "bond_lengths_ang": {"O": [1.38], "Co": [1.95], "surface W": [2.05, 2.25, 2.25]}, "height_over_the_clean_face's_outermost_heavy_atom_ang": 1.3, "binding_energy_eV": {"r²SCAN": 284.28, "RPBE": 284.38, "PBEsol": 284.6}, "shifts": [{"from": "free CoCp(CO)2's C bonded to O and Co", "eV": {"r²SCAN": -3.63, "RPBE": -3.48, "PBEsol": -3.35}, "initial-state_part_in_r²SCAN_eV": 0.0, "final-state_part_in_r²SCAN_eV": -3.63}], "in_r²SCAN": {"bader_charge_without_and_with_the_hole_e": [-0.28, -0.77], "species'_gain_of_bader_electrons_with_the_hole": 1.05, "correction_for_the_hole's_images_already_included_eV": 0.0}}, {"line": "C 1s", "atom": "C4", "which_is": "C in CO, bonded to O, and to 2 W of the surface", "atoms_like_it_with_itself": 1, "bond_lengths_ang": {"O": [1.17], "surface W": [2.01, 2.6]}, "height_over_the_clean_face's_outermost_heavy_atom_ang": 1.8, "binding_energy_eV": {"r²SCAN": 285.17, "RPBE": 285.07, "PBEsol": 285.28}, "shifts": [{"from": "free CoCp(CO)2's C bonded to O and Co", "eV": {"r²SCAN": -2.74, "RPBE": -2.79, "PBEsol": -2.67}, "initial-state_part_in_r²SCAN_eV": 0.44, "final-state_part_in_r²SCAN_eV": -3.18}], "in_r²SCAN": {"bader_charge_without_and_with_the_hole_e": [0.52, -0.14], "species'_gain_of_bader_electrons_with_the_hole": 1.11, "correction_for_the_hole's_images_already_included_eV": 0.0}}, {"line": "O 1s", "atom": "O5", "which_is": "O in CO, bonded to C", "atoms_like_it_with_itself": 1, "bond_lengths_ang": {"C": [1.17]}, "height_over_the_clean_face's_outermost_heavy_atom_ang": 2.9, "binding_energy_eV": {"r²SCAN": 531.12, "RPBE": 531.1, "PBEsol": 531.2}, "shifts": [{"from": "free CoCp(CO)2's O bonded to C", "eV": {"r²SCAN": -2.99, "RPBE": -3.08, "PBEsol": -2.97}, "initial-state_part_in_r²SCAN_eV": 0.13, "final-state_part_in_r²SCAN_eV": -3.12}], "in_r²SCAN": {"bader_charge_without_and_with_the_hole_e": [-1.17, -0.76], "species'_gain_of_bader_electrons_with_the_hole": 1.02, "correction_for_the_hole's_images_already_included_eV": 0.0}}, {"line": "C 1s", "atom": "C6", "which_is": "C in C6H5CoO, bonded to H, 2 C and Co", "atoms_like_it_with_itself": 5, "bond_lengths_ang": {"H": [1.08], "C": [1.42, 1.42], "Co": [2.07]}, "height_over_the_clean_face's_outermost_heavy_atom_ang": 3.9, "binding_energy_eV": {"r²SCAN": 284.56, "RPBE": 284.56, "PBEsol": 284.62}, "shifts": [{"from": "free CoCp(CO)2's C bonded to H, 2 C and Co", "eV": {"r²SCAN": -1.43, "RPBE": -1.56, "PBEsol": -1.47}, "initial-state_part_in_r²SCAN_eV": 0.76, "final-state_part_in_r²SCAN_eV": -2.19}], "in_r²SCAN": {"bader_charge_without_and_with_the_hole_e": [-0.07, -1.23], "species'_gain_of_bader_electrons_with_the_hole": 0.82, "range_of_the_like_atoms'_initial-state_shifts_from_this_one_eV": [-0.1, 0.15], "correction_for_the_hole's_images_already_included_eV": -0.04}}, {"line": "W 4f7/2", "atom": "W7", "which_is": "surface W bonded to 10 W, and to C and Co of the species", "atoms_like_it_with_itself": 1, "bond_lengths_ang": {"W": "2.67 to 3.28", "species C": [2.25], "species Co": [2.42]}, "height_over_the_clean_face's_outermost_heavy_atom_ang": 0.0, "binding_energy_eV": {"r²SCAN": 31.3, "RPBE": 31.31, "PBEsol": 31.31}, "shifts": [{"from": "the substrate's own line", "eV": {"r²SCAN": -0.09, "RPBE": -0.09, "PBEsol": -0.08}, "initial-state_part_in_r²SCAN_eV": -0.01, "final-state_part_in_r²SCAN_eV": -0.08}], "in_r²SCAN": {"bader_charge_without_and_with_the_hole_e": [0.31, -0.3], "correction_for_the_hole's_images_already_included_eV": 0.0}}, {"line": "W 4f7/2", "atom": "W8", "which_is": "surface W bonded to 10 W, and to O and C of the species", "atoms_like_it_with_itself": 1, "bond_lengths_ang": {"W": "2.69 to 3.32", "species O": [2.12], "species C": [2.25]}, "height_over_the_clean_face's_outermost_heavy_atom_ang": 0.0, "binding_energy_eV": {"r²SCAN": 31.48, "RPBE": 31.47, "PBEsol": 31.47}, "shifts": [{"from": "the substrate's own line", "eV": {"r²SCAN": 0.09, "RPBE": 0.08, "PBEsol": 0.08}, "initial-state_part_in_r²SCAN_eV": 0.21, "final-state_part_in_r²SCAN_eV": -0.12}], "in_r²SCAN": {"bader_charge_without_and_with_the_hole_e": [0.37, -0.19], "correction_for_the_hole's_images_already_included_eV": 0.0}}, {"line": "W 4f7/2", "atom": "W9", "which_is": "surface W bonded to 10 W, and to C of the species", "atoms_like_it_with_itself": 3, "bond_lengths_ang": {"W": "2.67 to 3.17", "species C": [2.01]}, "height_over_the_clean_face's_outermost_heavy_atom_ang": 0.1, "binding_energy_eV": {"r²SCAN": 31.0, "RPBE": 31.01, "PBEsol": 31.01}, "shifts": [{"from": "the substrate's own line", "eV": {"r²SCAN": -0.39, "RPBE": -0.38, "PBEsol": -0.38}, "initial-state_part_in_r²SCAN_eV": -0.37, "final-state_part_in_r²SCAN_eV": -0.02}], "in_r²SCAN": {"bader_charge_without_and_with_the_hole_e": [0.26, -0.34], "range_of_the_like_atoms'_initial-state_shifts_from_this_one_eV": [-0.07, 0.34], "correction_for_the_hole's_images_already_included_eV": 0.0}}, {"line": "W 4f7/2", "atom": "W10", "which_is": "surface W bonded to 10 W, and to O of the species", "atoms_like_it_with_itself": 1, "bond_lengths_ang": {"W": "2.70 to 3.20", "species O": [2.35]}, "height_over_the_clean_face's_outermost_heavy_atom_ang": 0.1, "binding_energy_eV": {"r²SCAN": 31.4, "RPBE": 31.4, "PBEsol": 31.41}, "shifts": [{"from": "the substrate's own line", "eV": {"r²SCAN": 0.01, "RPBE": 0.0, "PBEsol": 0.02}, "initial-state_part_in_r²SCAN_eV": 0.2, "final-state_part_in_r²SCAN_eV": -0.19}], "in_r²SCAN": {"bader_charge_without_and_with_the_hole_e": [0.21, -0.34], "correction_for_the_hole's_images_already_included_eV": 0.0}}], "agreement_of_the_functionals": {"shifts_whose_sign_they_agree_on": 7, "shifts_whose_sign_they_disagree_on": 0, "other_shifts_within_0.1_eV_of_zero_in_one_or_more": 3, "their_mean_span": "0.10 eV, or 6% of the shifts' mean size"}, "clean_face's_top_atoms'_binding_energies_in_r²SCAN_eV": ["W bonded to 10 W, 0.0 Å deep: 31.16", "W bonded to 14 W, 2.2 Å deep: 31.40"], "structure": {"about": "In Å, with z along the outward normal. The atoms with lines are numbered, and the rest of the species and the slab's nearest atoms follow.", "cell_ang": [[10.951, 0.0, 0.0], [-3.65, 10.325, 0.0], [0.0, 0.0, 21.0]], "atoms": ["Co1 0.00 0.00 0.00", "O2 -0.90 3.02 -0.15", "C3 -0.51 1.78 -0.63", "C4 4.45 0.14 -0.09", "O5 4.71 -0.28 0.97", "C6 -0.15 0.53 1.99", "W7 1.18 0.97 -1.88", "W8 0.25 3.49 -1.88", "W9 3.85 0.91 -1.85", "W10 -2.50 3.49 -1.80", "C 1.04 -1.29 1.24", "C 1.16 0.05 1.71", "C -1.08 -0.50 1.72", "C -0.36 -1.63 1.24", "H 1.85 -1.95 0.99", "H 2.09 0.60 1.80", "H -0.39 1.53 2.32", "H -2.16 -0.43 1.81", "H -0.78 -2.59 0.99", "W -1.69 0.80 -1.98", "W 4.77 -1.69 -1.92", "W -0.72 -1.71 -1.86", "W 2.05 2.21 -4.10", "W 2.94 3.50 -1.94", "W -3.42 6.03 -1.91", "W -0.69 2.20 -4.10", "W 1.14 4.79 -4.11", "W -5.23 3.48 -1.93", "W -1.60 4.77 -4.05", "W 1.99 -1.65 -1.88", "W 0.20 -0.39 -4.08", "W 2.92 -0.39 -4.09", "W 6.61 0.89 -1.93", "W 4.79 2.21 -4.11", "W -3.43 2.18 -4.07", "W -0.72 6.12 -1.93", "W 2.03 6.06 -1.93", "W 5.66 -0.38 -4.08", "W -4.33 4.76 -4.07"]}, "run_times": ["the ground state of a slab in VASP, in PBEsol and then RPBE and then r²SCAN (79 atoms): 5,947 s on 16 vCPUs (AMD EPYC).", "a core hole of a slab in VASP, in PBEsol and then RPBE and then r²SCAN, 10 runs (79 atoms): 3,064 to 10,639 s each on 16 vCPUs (AMD EPYC, Intel Xeon)."]}